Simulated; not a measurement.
{"series": "The residual resistivity of Ni2Si (δ phase) with Ni on sites of Si", "what_changes": "their number", "about": "These values are gathered from the members' own records, and the series may have further members that aren't given here. A pair of members is compared in the methods that have both. The methods disagree on it if two put it in opposite orders, each by more than any stated margin, and it's otherwise too close to tell if one is within that margin. Signs are counted likewise. A percentage is null where the mean size is within the margin. Agreement between methods doesn't show that they're right.", "quantities": [{"quantity": "the residual resistivity, in µΩ·cm", "methods_and_checks": ["The Kubo–Greenwood formula on plane-wave DFT in VASP, with our own extrapolation from an added scattering rate η to none, in three random supercells of about 200 sites, with their atoms at rest after relaxations by a learned potential and then PBEsol. The cells' scatter leaves a value unsure by several per cent or more, in all the methods alike, so close members' order is unsure. We didn't calculate whether a crystal would hold so much disorder. We compared about 680 of our results with about 3 defects for each 100 sites, in PBEsol, with the dilute limit by another method and program, which they needn't match exactly. In hosts with ample carriers, about 530 defects with no spin gave a median of 0.99 times that limit, with four fifths between 0.78 and 1.22 times, and all between 0.3 and 2.5. Another 70 weak scatterers, whose limit is under 5 µΩ·cm, gave 0.8 to 2.3 times, and 34 that were run with spin 0.2 to 1.9. In semimetals and other hosts with few carriers, 46 gave 0.1 to 3.3 times. That leaves out the cases that we call unresolved and ten whose guests lay in another place, and no larger amount was compared. The functionals share these errors, so their spread is no bound on them. This method narrowly passed its lab check on crystals. r²SCAN (or PBEsol, for three with moments) was off by a factor of 1.32 on average, where our limit for passing is 1.35, against the measured residual resistivities of 21 crystals with 2 to 26% of vacancies or solutes. It gave 0.6 to 1.3 times the measured value, but 3.5 times for one nitride whose perfect crystal is unstable. It put in the right order all ten pairs that differ only in amount, and whose measured values differ by over 20%. None had interstitials or exchanged atoms, and none was of NiAl, TiN, Ru, Mo, Rh or Ir."], "members": [{"member": "3.1 for each 100 of all its sites, which is 9% of its Si sites", "r²SCAN": 61.4, "PBEsol": 61.5, "LDA": 60.1}, {"member": "6.2 for each 100 of all its sites, which is 19% of its Si sites", "note": "Its moments began parallel, and its electrons' spins never flip. Unaligned moments or spin–orbit coupling could raise the value. r²SCAN tends to overestimate metals' moments.", "PBEsol": 79.5, "r²SCAN": 81.9, "LDA": 77.9}, {"member": "12.0 for each 100 of all its sites, which is 36% of its Si sites", "note": "Its moments began parallel, and its electrons' spins never flip. Unaligned moments or spin–orbit coupling could raise the value. r²SCAN tends to overestimate metals' moments. A cell changed its shape by 4%, which a film's surroundings might not allow.", "PBEsol": 61.1, "r²SCAN": 63.5, "LDA": 60.2}], "agreement": {"margin": 2.0, "all methods": {"on_each_member's_sign": {"agree": 3, "disagree": 0}, "on_each_pair's_order": {"agree": 2, "disagree": 0, "too_close_to_tell": 1}}, "PBEsol against r²SCAN": {"on_each_member's_sign": {"agree": 3, "disagree": 0}, "on_each_pair's_order": {"agree": 2, "disagree": 0, "too_close_to_tell": 1}, "mean_difference": -1.57, "mean_absolute_difference_as_percent_of_the_mean_size": 2.4, "mean_absolute_difference_in_changes_between_members_as_percent_of_their_mean_size": 12.2}, "LDA against r²SCAN": {"on_each_member's_sign": {"agree": 3, "disagree": 0}, "on_each_pair's_order": {"agree": 2, "disagree": 0, "too_close_to_tell": 1}, "mean_difference": -2.87, "mean_absolute_difference_as_percent_of_the_mean_size": 4.2, "mean_absolute_difference_in_changes_between_members_as_percent_of_their_mean_size": 13.2}}}]}